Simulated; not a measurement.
{"formula": "Li2In2SiS6", "space_group": "Cc", "property": "large polarons", "method": {"name": "r²SCAN, by Fröhlich's model and Feynman's solution of it, from the band masses, the Born charges and the vibrations at Γ", "program": "dft", "known_error": "In our tests on six simple semiconductors and halides, the electrons' coupling lay within 20% of the value that follows from measurements in five (listed by Devreese, arXiv:cond-mat/0004497) and was half of it in CuCl (whose measured phonon we took from memory), and holes, edges of d or f bands and compounds of Pb, Bi or Po weren't tested."}, "notes": ["Spin–orbit coupling is left out. Where an edge is made of the levels of In, other than s levels, it can change that carrier's mass severalfold, and the other values change with the mass.", "Masses are in electron masses, at the polar phonons' energy from each band edge, and α is the Fröhlich coupling. The model leaves out short-range forces, which can trap a carrier whatever its α.", "The remaining notes are on the crystal's structure and ground state.", "The gap in r²SCAN is typically 20 to 30% too narrow, by our tests."], "values": {"electron_frohlich_coupling": 1.37, "electron_polaron_binding_meV": 48, "electron_polaron_mass_m_e": 0.55, "hole_frohlich_coupling": 2.28, "hole_polaron_binding_meV": 82, "hole_polaron_mass_m_e": 2.1, "mean_longitudinal_polar_phonon_meV": 35}, "structure": {"cell": {"a": 12.17, "b": 7.077, "c": 12.15, "beta": 110.04}, "sites": [["Li", "4a", 0, 0.101, 0], ["Li", "4a", 0.2082, 0.2937, 0.6599], ["In", "4a", 0.0218, 0.4022, 0.3093], ["In", "4a", 0.344, 0.0694, 0.0046], ["Si", "4a", 0.2741, 0.2322, 0.2483], ["S", "4a", 0.0159, 0.2545, 0.4916], ["S", "4a", 0.2007, 0.2563, 0.0638], ["S", "4a", 0.2065, 0.0142, 0.7998], ["S", "4a", 0.2259, 0.4768, 0.3226], ["S", "4a", 0.3953, 0.2293, 0.6189], ["S", "4a", 0.4587, 0.2428, 0.3046]], "relaxed_in": "r²SCAN", "starting_structure": "a measured one from the Crystallography Open Database"}, "ground_state": {"method": "r²SCAN", "program": "dft", "energy_above_hull_meV_per_atom": 0, "magnetic_order": "none"}, "notes_on_the_results": {"notes": ["ε∞ is 4.68 and ε₀ is 8.91, and 1/ε∞ − 1/ε₀, as a mean over directions, is 0.101. The longitudinal polar modes that screen most lie between 13 and 70 meV. One mean stands for them only roughly.", "Electrons, at Γ: the conductivity mass is 0.43, and α uses ⟨√m⟩² = 0.42. Summed over the polar modes, α is 1.37, and with a mean phonon of 35 meV the length √(ħ/2mω) is 16.1 Å. The polaron is bound by 48.3 meV, and its mass is 0.55.", "Holes, at Γ: the conductivity mass is 1.3, and α uses ⟨√m⟩² = 1.2, over 2 bands. Summed over the polar modes, α is 2.28, and with a mean phonon of 35 meV the length √(ħ/2mω) is 9.6 Å. The polaron is bound by 82.0 meV, and its mass is 2.1. The bands' mixing, which is left out, would make the polaron heavier. By direction and band, the masses run from about 0.63 to 2.1 or more, so one mass stands for them only roughly.", "Each band within 0.12 eV of an edge is calculated out to 0.4 Å⁻¹ from it, and interpolated smoothly between the calculated directions. The conductivity mass is from the carriers' mean squared speed in those bands, by Boltzmann's weights. Their kT is set to two fifths of the phonons' energy, so that a parabolic band's current would be carried at that energy.", "For the coupling and the range of masses, a band is taken as a parabola in each direction, which understates α and the polaron's mass where it flattens further out. Where it doesn't reach the phonons' energy, the parabola is fitted where it comes nearest to that, and is rough. In the coupling, a split-off band counts by its Boltzmann factor at 300 K, or is left out if it's over 0.04 eV away and flat in some direction. A polaron's mass is the conductivity mass times the factor that Feynman's whole solution gives for the ellipsoid that best fits its band."]}, "run_times": {"this_property": ["r²SCAN DFPT Γ-point phonons, permittivity and Born charges with their ground state (22 atoms, 32 k-points, further k-points of its own for the field's response): 8 s on one H100 GPU.", "r²SCAN single point with band energies (22 atoms, 24 k-points, bands at 105 k-points): 21 s on 16 vCPUs (AMD EPYC).", "Together these used 5.6 vCPU-minutes and 8 s of an H100."]}}